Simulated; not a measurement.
{"material": "amorphous SiO₂/largely crystalline HfO₂ with an oxide layer of 75% Ta and 25% Ce", "family": "dipole layers between amorphous silica and largely crystalline hafnia", "design": {"dopant": "Ce", "codopant": "Ta", "share": 75}, "added_cations_1e14_per_cm2": {"Ce": 1.81, "Ta": 5.44}, "method": "Learned potentials made this structure. NEP89 quenched the two films, and PET-MAD relaxed them, and then, with every mass set to 25 u, melted the middle of the stack at 5000 K, held it at 3200 K for 4.5 ps, cooled it to 1400 K in 9 ps and then to 100 K, and relaxed it. r²SCAN at 500 eV (PAW, Γ point, dipole correction) then relaxed it for up to 12 steps, towards 0.12 eV/Å. Atoms tagged 0 stayed where the potentials put them, and those tagged 2 moved as one body. The undoped stacks' and crystalline oxides' values were calculated beforehand in the DFT code, with the same PAW files. A threshold shift is the vacuum step of a blank, which is the same stack with a layer of HfO₂, less this stack's.", "check_against_measurements": "This method missed its check: for six elements, differences between mean shifts were 0.32 V off, where 0.25 was allowed and predicting no change gives 0.44. That supports a large change's direction, and not its size. The other quantities are unchecked. No measured shift was compared for Ce.", "limits": "There is no silicon channel, gate metal or fixed charge, and the layer was put at the interface by hand. The potentials have no explicit long-range electrostatics. PET-MAD's energies favour large dipoles more than r²SCAN's do, so it probably exaggerates differences between layers. The slab's free faces can set its gap. The melt's height is fixed by an assumed volume for each oxide, which the added thickness mostly repeats.", "note": "This is one small glass. Its step scatters from glass to glass by 0.6 to 1.2 V, depending on the layer, so only the mean of many is a prediction. A state's shares are as the DFT code divides it among the atoms, and another division would give other shares.", "zero_of_the_shifts": "The blank only adds HfO₂ to HfO₂, which should shift nothing, yet its vacuum step lies 0.26 ± 0.05 V from that of the stack with no layer, for an unknown cause. So the zero of these shifts is unsure by about that much, and those from the blank were mostly more negative than the measured ones.", "threshold_shift_of_all_cells_V": {"mean": -0.377, "standard_error": 0.063, "cells": 125, "mean_from_the_stack_with_no_layer": -0.113}, "r2SCAN": {"vacuum_step_hafnia_less_silica_eV": -1.657, "slab_gap_eV": 1.719, "highest_filled_state_shares": {"Si": 0.0, "O": 0.95, "Hf": 0.03, "Ta": 0.01, "Ce": 0.0}, "lowest_empty_state_shares": {"Si": 0.0, "O": 0.03, "Hf": 0.0, "Ta": 0.0, "Ce": 0.96}, "threshold_shift_V": 0.264, "largest_force_left_eV_per_angstrom": 0.116, "dopants": {"Ce": {"effective_coordination_number": 4.04, "oxygen_bond_angstrom": 2.176, "share_of_its_oxygens_on_Si": 0.0, "share_of_its_oxygens_on_Hf": 0.7}, "Ta": {"effective_coordination_number": 4.82, "oxygen_bond_angstrom": 1.942, "share_of_its_oxygens_on_Si": 0.0, "share_of_its_oxygens_on_Hf": 0.77}}, "Si_O_Si_bridges": 47, "oxygens_on_one_Si": 2, "O_O_bonds": 0}, "structure_from_the_learned_potentials": {"cell_angstrom": [10.5, 10.5, 30.0], "elements": "Si O O O O O O O O O Si Si O Si O O O O O Si O O Si Si Si O O Si O O O O O Si Si Si Si O O O Si O Si O O Si O Si O O O O O O O Si Si O O Si O Si Si O O Si O O O O O Si Hf Hf O Hf Hf O O O Hf O Hf O O O O O O O O O O O Hf Hf O O O O O O O O O O O Hf O O O Hf O Hf Hf O Hf O O Hf O Hf Hf O O Hf O O Hf O O Hf Hf O Hf O O O Hf O Hf O O Hf O O Ta O O O O O O O O O O Ta Ta O Ta O O Ta O Ce O O O Ta Ce", "tags": "010010000000111110100001100110100011110101010110101010110010011000011110111212122212222222211122112221121221121212111212122211122111212111121221111111111111111111111111111", "positions_angstrom": [[1.001, 0.464, 6.377], [0.756, 9.319, 10.115], [0.733, 9.462, 5.75], [10.414, 1.648, 6.036], [2.671, 8.724, 11.881], [9.079, 9.995, 8.714], [3.467, 5.588, 7.589], [7.79, 6.24, 5.389], [2.524, 7.428, 5.764], [0.857, 7.606, 7.702], [3.625, 1.691, 6.841], [9.263, 5.832, 5.972], [9.398, 1.95, 12.392], [4.176, 9.217, 11.652], [2.325, 1.334, 17.345], [7.527, 3.863, 12.276], [7.286, 6.523, 11.77], [1.061, 4.887, 7.939], [0.89, 0.153, 12.359], [0.24, 6.236, 8.332], [2.949, 3.075, 7.328], [9.174, 3.035, 8.069], [0.988, 7.881, 6.1], [8.065, 5.159, 11.467], [2.328, 4.126, 11.347], [4.939, 6.402, 5.441], [7.831, 2.153, 6.011], [0.331, 1.585, 11.705], [0.006, 6.534, 9.878], [4.55, 7.909, 7.521], [4.87, 1.608, 10.602], [6.599, 3.22, 8.069], [0.977, 0.293, 7.983], [2.572, 4.368, 8.202], [7.907, 2.334, 11.857], [0.047, 10.464, 9.229], [0.234, 6.376, 11.466], [7.395, 8.933, 10.554], [10.41, 6.859, 5.379], [5.302, 8.162, 12.093], [3.802, 6.824, 6.556], [7.88, 2.271, 10.233], [9.294, 2.764, 6.445], [8.018, 4.79, 9.866], [5.089, 1.95, 6.173], [6.45, 7.686, 11.072], [2.719, 4.046, 9.767], [7.906, 3.385, 9.046], [1.401, 2.809, 11.764], [3.947, 0.714, 8.074], [4.4, 10.492, 12.638], [9.305, 6.053, 7.596], [0.009, 1.288, 10.149], [6.349, 5.993, 7.551], [1.558, 5.516, 11.655], [5.12, 1.438, 12.246], [7.565, 9.588, 9.045], [6.233, 4.165, 5.614], [0.296, 7.848, 12.178], [6.339, 5.727, 5.944], [6.504, 0.295, 8.819], [4.947, 0.508, 9.359], [1.128, 9.162, 11.676], [2.498, 0.951, 5.929], [7.126, 8.416, 8.026], [6.422, 2.822, 6.482], [9.533, 4.225, 5.72], [9.545, 5.456, 12.029], [5.67, 7.063, 9.803], [6.821, 4.737, 17.272], [4.428, 9.65, 10.103], [5.906, 7.376, 8.256], [1.808, 3.042, 20.533], [9.05, 8.107, 16.882], [3.683, 4.024, 17.19], [8.78, 7.053, 24.192], [3.643, 5.378, 18.951], [1.777, 8.307, 22.608], [5.202, 9.429, 15.507], [1.78, 0.333, 22.802], [3.529, 9.719, 23.091], [5.279, 8.307, 22.61], [5.631, 2.948, 17.208], [0.032, 5.903, 24.615], [3.529, 3.096, 24.563], [8.78, 5.581, 22.806], [0.029, 8.343, 24.564], [5.278, 3.057, 22.606], [7.025, 3.095, 24.562], [7.029, 8.346, 24.567], [3.531, 0.656, 24.616], [5.048, 1.359, 18.874], [4.756, 9.175, 18.516], [7.366, 7.46, 15.878], [3.53, 4.468, 23.091], [0.029, 9.718, 23.094], [2.607, 8.814, 15.589], [1.308, 1.315, 19.695], [0.03, 3.095, 24.56], [7.028, 0.656, 24.621], [1.78, 3.058, 22.606], [2.759, 5.817, 14.799], [10.469, 3.746, 20.995], [3.53, 5.906, 24.618], [8.945, 6.181, 17.879], [8.778, 8.308, 22.61], [5.281, 0.332, 22.802], [7.174, 5.356, 19.21], [6.813, 9.428, 20.671], [5.278, 5.582, 22.803], [5.114, 6.629, 16.407], [7.029, 9.718, 23.096], [9.804, 9.943, 16.473], [1.781, 7.053, 24.19], [5.188, 2.714, 20.574], [5.364, 4.031, 19.072], [1.787, 8.21, 20.456], [8.778, 0.331, 22.807], [3.552, 9.502, 20.881], [5.28, 1.803, 24.19], [7.238, 9.26, 17.657], [8.779, 1.804, 24.191], [5.279, 7.053, 24.192], [7.028, 5.906, 24.616], [3.465, 1.696, 20.762], [5.192, 8.2, 20.347], [6.906, 1.684, 20.667], [0.03, 0.656, 24.617], [1.78, 1.805, 24.189], [5.657, 3.792, 15.355], [9.433, 8.731, 18.808], [3.207, 0.367, 19.214], [7.028, 4.469, 23.091], [5.512, 6.62, 19.088], [0.03, 4.469, 23.09], [7.122, 4.222, 20.945], [3.554, 4.275, 20.914], [3.338, 6.952, 20.348], [7.005, 0.424, 18.956], [1.782, 5.583, 22.8], [8.698, 2.781, 20.497], [3.525, 8.346, 24.561], [8.778, 3.057, 22.608], [4.01, 4.284, 14.144], [0.029, 9.434, 21.064], [10.436, 2.685, 17.171], [1.91, 3.257, 16.866], [8.692, 3.892, 18.839], [7.715, 6.886, 20.419], [7.196, 1.792, 17.538], [2.448, 2.984, 15.096], [0.174, 6.9, 20.496], [1.947, 4.094, 18.856], [4.446, 2.268, 13.428], [4.725, 1.425, 16.146], [2.627, 6.663, 17.721], [8.494, 4.841, 15.423], [9.217, 8.02, 20.526], [6.564, 5.613, 15.468], [8.949, 1.029, 19.451], [2.025, 7.073, 15.988], [1.821, 9.386, 18.85], [6.746, 1.365, 12.422], [5.684, 8.392, 16.869], [0.732, 4.9, 16.553], [0.071, 0.445, 18.04], [5.57, 5.702, 13.922], [3.647, 4.292, 12.207], [0.164, 7.392, 15.955], [9.434, 4.505, 17.017], [3.496, 0.439, 15.096]]}, "structure_after_r2SCAN": {"cell_angstrom": [10.5, 10.5, 30.0], "elements": "Si O O O O O O O O O Si Si O Si O O O O O Si O O Si Si Si O O Si O O O O O Si Si Si Si O O O Si O Si O O Si O Si O O O O O O O Si Si O O Si O Si Si O O Si O O O O O Si Hf Hf O Hf Hf O O O Hf O Hf O O O O O O O O O O O Hf Hf O O O O O O O O O O O Hf O O O Hf O Hf Hf O Hf O O Hf O Hf Hf O O Hf O O Hf O O Hf Hf O Hf O O O Hf O Hf O O Hf O O Ta O O O O O O O O O O Ta Ta O Ta O O Ta O Ce O O O Ta Ce", "tags": "010010000000111110100001100110100011110101010110101010110010011000011110111212122212222222211122112221121221121212111212122211122111212111121221111111111111111111111111111", "positions_angstrom": [[1.001, 0.464, 6.377], [0.754, 9.297, 10.112], [0.733, 9.462, 5.75], [10.414, 1.648, 6.036], [2.697, 8.734, 11.876], [9.079, 9.995, 8.714], [3.467, 5.588, 7.589], [7.79, 6.24, 5.389], [2.524, 7.428, 5.764], [0.857, 7.606, 7.702], [3.625, 1.691, 6.841], [9.263, 5.832, 5.972], [9.467, 1.962, 12.383], [4.207, 9.191, 11.632], [2.674, 1.322, 17.214], [7.567, 3.845, 12.254], [7.381, 6.546, 11.733], [1.061, 4.887, 7.939], [0.907, 0.123, 12.354], [0.24, 6.236, 8.332], [2.949, 3.075, 7.328], [9.174, 3.035, 8.069], [0.988, 7.881, 6.1], [8.109, 5.148, 11.449], [2.395, 4.092, 11.354], [4.939, 6.402, 5.441], [7.831, 2.153, 6.011], [0.393, 1.567, 11.703], [0.059, 6.508, 9.888], [4.55, 7.909, 7.521], [4.903, 1.597, 10.583], [6.599, 3.22, 8.069], [0.977, 0.293, 7.983], [2.572, 4.368, 8.202], [7.979, 2.321, 11.836], [0.053, 10.454, 9.231], [0.291, 6.33, 11.474], [7.388, 8.948, 10.555], [10.41, 6.859, 5.379], [5.306, 8.111, 12.079], [3.802, 6.824, 6.556], [7.923, 2.262, 10.217], [9.294, 2.764, 6.445], [8.027, 4.79, 9.853], [5.089, 1.95, 6.173], [6.481, 7.674, 11.064], [2.722, 4.027, 9.761], [7.906, 3.385, 9.046], [1.496, 2.76, 11.787], [3.947, 0.714, 8.074], [4.502, 10.465, 12.608], [9.305, 6.053, 7.596], [0.058, 1.278, 10.151], [6.349, 5.993, 7.551], [1.615, 5.471, 11.69], [5.226, 1.402, 12.197], [7.565, 9.588, 9.045], [6.233, 4.165, 5.614], [0.342, 7.809, 12.18], [6.339, 5.727, 5.944], [6.504, 0.295, 8.819], [4.952, 0.496, 9.344], [1.143, 9.137, 11.668], [2.498, 0.951, 5.929], [7.126, 8.416, 8.026], [6.422, 2.822, 6.482], [9.533, 4.225, 5.72], [9.595, 5.405, 12.013], [5.696, 7.047, 9.803], [7.258, 4.67, 17.121], [4.441, 9.634, 10.089], [5.906, 7.376, 8.256], [2.171, 3.061, 20.409], [9.359, 8.123, 16.755], [4.039, 4.006, 17.094], [9.157, 7.045, 24.063], [4.024, 5.381, 18.825], [2.154, 8.3, 22.478], [5.467, 9.397, 15.493], [2.157, 0.325, 22.673], [3.906, 9.712, 22.962], [5.656, 8.3, 22.48], [5.992, 2.933, 17.084], [0.41, 5.896, 24.486], [3.906, 3.089, 24.433], [9.157, 5.573, 22.677], [0.406, 8.335, 24.435], [5.655, 3.049, 22.477], [7.402, 3.088, 24.432], [7.406, 8.338, 24.438], [3.908, 0.648, 24.487], [5.408, 1.376, 18.763], [5.117, 9.192, 18.425], [7.68, 7.458, 15.761], [3.907, 4.46, 22.962], [0.406, 9.71, 22.965], [2.884, 8.81, 15.527], [1.676, 1.35, 19.554], [0.407, 3.087, 24.431], [7.406, 0.648, 24.491], [2.157, 3.05, 22.477], [3.078, 5.852, 14.703], [10.838, 3.758, 20.868], [3.907, 5.898, 24.489], [9.274, 6.193, 17.74], [9.156, 8.3, 22.48], [5.658, 0.324, 22.673], [7.558, 5.366, 19.068], [7.182, 9.442, 20.553], [5.655, 5.574, 22.674], [5.468, 6.565, 16.317], [7.406, 9.71, 22.967], [10.117, 9.963, 16.339], [2.158, 7.045, 24.06], [5.56, 2.736, 20.443], [5.754, 4.06, 18.936], [2.176, 8.205, 20.322], [9.156, 0.324, 22.678], [3.91, 9.513, 20.764], [5.657, 1.795, 24.06], [7.59, 9.231, 17.567], [9.156, 1.796, 24.062], [5.656, 7.045, 24.063], [7.405, 5.899, 24.487], [3.829, 1.722, 20.649], [5.564, 8.207, 20.224], [7.27, 1.703, 20.536], [0.407, 0.648, 24.487], [2.158, 1.797, 24.06], [5.959, 3.793, 15.246], [9.825, 8.738, 18.665], [3.566, 0.396, 19.107], [7.405, 4.461, 22.962], [5.905, 6.657, 18.923], [0.408, 4.461, 22.961], [7.498, 4.233, 20.813], [3.933, 4.29, 20.777], [3.741, 6.96, 20.222], [7.366, 0.43, 18.845], [2.159, 5.575, 22.67], [9.065, 2.788, 20.372], [3.902, 8.339, 24.432], [9.156, 3.049, 22.478], [4.28, 4.291, 14.052], [0.416, 9.429, 20.927], [10.778, 2.687, 17.03], [2.224, 3.291, 16.784], [9.07, 3.895, 18.718], [8.098, 6.896, 20.278], [7.553, 1.771, 17.408], [2.742, 3.039, 15.022], [0.559, 6.901, 20.349], [2.302, 4.122, 18.742], [4.621, 2.25, 13.394], [5.063, 1.415, 16.058], [2.964, 6.674, 17.632], [8.858, 4.874, 15.258], [9.605, 8.026, 20.387], [6.894, 5.593, 15.332], [9.309, 1.034, 19.33], [2.324, 7.061, 15.91], [2.197, 9.4, 18.729], [6.846, 1.303, 12.368], [6.027, 8.336, 16.809], [1.068, 4.931, 16.472], [0.433, 0.419, 17.913], [5.87, 5.682, 13.806], [3.756, 4.256, 12.153], [0.476, 7.397, 15.849], [9.743, 4.508, 16.877], [3.791, 0.412, 15.063]]}, "run_times": ["melt and quench of 2 cells with the learned potential PET-MAD, 64 runs (171 atoms): 2,213 to 5,624 s each on 4 vCPUs (AMD EPYC, Intel Xeon).", "r²SCAN relaxation, 128 runs (171 atoms): 453 to 12,162 s each on 16 vCPUs (AMD EPYC, Intel Xeon).", "HSE06 single point, 4 runs (171 atoms): 829 to 1,451 s each on 16 vCPUs (Intel Xeon)."]}